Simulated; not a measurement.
{"formula": "FeAsSe", "space_group": "P2_1/c", "property": "spin–orbit splittings at the band edges", "method": {"name": "r²SCAN with spin–orbit coupling", "program": "dft", "known_error": "In our tests on 11 semiconductors with no atom heavier than tellurium, r²SCAN's split-off energies were typically 5% under the measured ones (in Carrier and Wei, arXiv:cond-mat/0403409), while its gaps are usually too narrow, and its spin splittings have had only one test against measurement (Sakano et al., arXiv:1205.3005)."}, "notes": ["The bands, and so the gap, were made self-consistent with spin–orbit coupling, with no atom moved.", "The crystal has an inversion, which with time reversal keeps every level twofold, so no band's spins are split.", "Coordinates of k are in the reciprocal axes of the conventional cell."], "values": {"r²SCAN_gap_without_the_coupling_eV": 0.56, "r²SCAN_gap_with_the_coupling_eV": 0.56, "valence_top_at": "near k = (0.49, 0, −0.1)", "conduction_bottom_at": "Γ", "valence_spin_splitting_meV": 0, "valence_spin_splitting_coefficient_α_eV_Å": 0, "conduction_spin_splitting_meV": 0, "conduction_spin_splitting_coefficient_α_eV_Å": 0}, "measured": ["Measured: band gap 0.6 eV (arsenopyrite type, ceramic, thermal gap, from data at 600-900 K, resistivity versus temperature).", "Measured: band gap 0.6 eV (arsenopyrite type, ceramic, thermal gap, from resistivity at 600-900 K, resistivity vs temperature)."], "structure": {"cell": {"a": 5.897, "b": 5.838, "c": 5.937, "beta": 112.9}, "sites": [["Fe", "4e", 0.2242, 0.0002, 0.2091], ["As", "4e", 0.3571, 0.6362, 0.123], ["Se", "4e", 0.1558, 0.1313, 0.8218]], "relaxed_in": "r²SCAN", "starting_structure": "a calculated one from the Materials Project"}, "ground_state": {"method": "r²SCAN", "program": "dft", "energy_above_hull_meV_per_atom": 82, "magnetic_order": "none"}, "notes_on_the_results": {"notes": ["Without the coupling, neither edge is a threefold level that lies clear of the other bands, so no split-off energy is given.", "The remaining notes are on the crystal's structure and ground state.", "At its size, the gap in r²SCAN is typically 20 to 40% too narrow, by our tests, and can be under half the real one."]}, "run_times": {"this_property": ["r²SCAN+SOC single point with band energies (12 atoms, 72 k-points, with a search for the band edges over many further k-points): 16 s on 16 vCPUs (AMD EPYC)."]}}